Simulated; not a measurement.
{"conductor": "NiAl (CsCl type)", "boundary": "Σ7 (321)[-111] symmetric tilt boundary", "disorientation_deg": 38.2, "guest": "H as an interstitial", "series": ["The resistance that guests add to the Σ7 (321)[-111] symmetric tilt boundary of NiAl (CsCl type)", "The resistance that H adds to conductors' grain boundaries"], "method": "Landauer transmission at zero bias between two semi-infinite perfect crystals, from plane-wave PAW DFT in our DFT code, in r²SCAN, PBEsol and LAK (the meta-GGA of Lebeda, Aschebrock and Kümmel), all on one structure. The junction's potential comes from a slab of 133 atoms, with about 15 Å or more of each crystal, k-points that span 38 Å or more, a Gaussian smearing of 0.1 eV and no search for lower electronic states. Each crystal's potential comes from a bulk run of its own. The plane waves fade out smoothly around 510 eV in r²SCAN, 480 eV in PBEsol and 570 eV in LAK. The conductance per area, G, is averaged over the electrons' energies at 300 K, with the atoms at rest, and is summed over 661 inequivalent k-points in r²SCAN, which the program refined. With G₁ and G₂ the perfect crystals' ballistic conductances, the specific resistance is 1/G − (1/G₁ + 1/G₂)/2, a formula that takes the arriving electrons' directions to be randomised. 1 fΩ m² is 10⁻¹⁵ Ω m². Those sizes and methods are of the cell with 3.26 guests per nm². The clean boundary has the same cutoffs, in its own repeat.", "structure_found_by": "The clean boundary is flat, ordered and at 0 K. 787 trials on interatomic potentials, ranked by the learned potential PET-MAD, proposed its forms, at the crystal's own composition. r²SCAN relaxed the best in a periodic bicrystal, whose boundaries are about 13 Å apart, and this is the lowest that ended soundly, or the simplest that ties with it. It was then set between two perfect crystals at r²SCAN's lattice, which were held at the offset of that bicrystal's grains, and r²SCAN relaxed the 20 Å between them again, in a slab with about 7 Å or more of each. At 1.09 guests per nm², a learned potential proposed the guest's sites, r²SCAN relaxed 12 of them, and the lowest sound one was taken. Each denser cell starts from that site in a smaller repeat, with no new search, so it needn't be the lowest form at its coverage, and whether it would form wasn't calculated. Every cell was relaxed as a bicrystal with guests at one of its two boundaries, whose grains could part and slide, and then between perfect crystals as the clean one was. The guests are an ordered array, and not a random one. The dilute guest had no moment over 0.1 μB, so no cell has spin.", "tests": "On 15 ordered grain boundaries in 11 conductors, 25 Å of each crystal in the slab changed the resistance by at most 0.5%. Relaxing a region about 10 Å thicker around each of those boundaries changed its resistance by at most 2%. As a second code, SIESTA with TBtrans repeated 200 of our smaller ordered boundaries in PBEsol, on the same structures and by the same formula. Of those, 95 had a guest, and 183 were drawn at random. It gave no result on 2 more. Our DFT code's whole resistance differed from SIESTA's by a median 1.3%, and by at most 20%. In seven null tests, in which the guest was the host's own atom in a shaken supercell, the resistance came within 1.5% of the clean boundary's, and our margin for a real change is twice that. Without the refined run, what the guests add in the main method moved by a median 0.2% of the clean boundary's resistance, and by at most 3%, in 51 cells of 19 cases. A null test at copper's coherent twin was then 3.6% off, so without that run the margin is 7% at a boundary that reflects under a tenth.", "lab_check": "We found no usable measurement of what a known amount of an impurity adds to a boundary's resistance. On elemental metals' clean boundaries this method missed its lab check, as in earlier studies, since real polycrystals resisted up to several times as much.", "the_dilute_site": {"about": "In r²SCAN, PBEsol and RPBE, on r²SCAN's structures, scaled to each method's lattice, at a fixed length and at 0 K. A negative energy favours the boundary over the guest's lowest such site in the bulk. In 20 tests, twice the area moved such an energy by about 0.04 eV on average (3 to 6% of the mean size), and by 0.2 eV at most. The lab check above isn't of these energies.", "sort": "an added atom", "distance_from_the_boundary's_plane_A": 0.7, "segregation_energy_eV": {"r²SCAN": -0.54, "PBEsol": -0.51, "RPBE": -0.47}}, "by_coverage": [{"guests_per_nm2": 1.09, "guests'_spacing_along_their_rows_and_between_those_A": [9.1, 10.1], "doubts": ["Some of these results are doubtful; see the notes after them."], "results": {"r²SCAN": {"specific_resistance_fOhm_m2": 0.723, "conductance_per_fOhm_m2": 0.5945, "perfect_crystal's_ballistic_conductance_per_fOhm_m2": 1.04, "percent_of_channels_reflected": 43.0, "program's_estimate_of_the_k_sum's_error_in_the_conductance_percent": 0.7}, "PBEsol": {"specific_resistance_fOhm_m2": 0.695, "conductance_per_fOhm_m2": 0.6064, "perfect_crystal's_ballistic_conductance_per_fOhm_m2": 1.05, "percent_of_channels_reflected": 42.1, "program's_estimate_of_the_k_sum's_error_in_the_conductance_percent": 0.6}, "LAK": {"specific_resistance_fOhm_m2": 0.769, "conductance_per_fOhm_m2": 0.5785, "perfect_crystal's_ballistic_conductance_per_fOhm_m2": 1.04, "percent_of_channels_reflected": 44.5, "program's_estimate_of_the_k_sum's_error_in_the_conductance_percent": 0.7}}, "clean_boundary's_specific_resistance_fOhm_m2": {"r²SCAN": 0.739, "PBEsol": 0.71, "LAK": 0.79}, "added_resistance_fOhm_m2": {"r²SCAN": -0.016, "PBEsol": -0.015, "LAK": -0.021}, "added_as_percent_of_the_clean": {"r²SCAN": -2, "PBEsol": -2, "LAK": -3}, "agreement": "The change is within our margin of 3% in every method.", "in_r²SCAN": {"guest's_neighbours_within_1.25_times_its_shortest_bonds_A": {"Ni": [1.68, 1.69, 1.78], "Al": [1.99]}, "widening_over_the_clean_boundary_A": 0.04, "grains'_slide_from_the_start_A": 0.02, "largest_change_in_a_distance_under_3.5_A_from_the_start_A": 0.03, "guest's_Bader_charge_e": "left out, as the program doubted its basins"}, "notes_on_the_results": {"doubts": ["In r²SCAN and PBEsol and LAK this cell or the clean one lacks the second, refined self-consistent run, so their difference is less sure."]}}, {"guests_per_nm2": 3.26, "guests'_spacing_along_their_rows_and_between_those_A": [5.0, 6.2], "doubts": ["Some of these results are doubtful; see the notes after them."], "results": {"r²SCAN": {"specific_resistance_fOhm_m2": 0.627, "conductance_per_fOhm_m2": 0.6319, "perfect_crystal's_ballistic_conductance_per_fOhm_m2": 1.05, "percent_of_channels_reflected": 39.6, "program's_estimate_of_the_k_sum's_error_in_the_conductance_percent": 0.6}, "PBEsol": {"specific_resistance_fOhm_m2": 0.605, "conductance_per_fOhm_m2": 0.6423, "perfect_crystal's_ballistic_conductance_per_fOhm_m2": 1.05, "percent_of_channels_reflected": 38.8, "program's_estimate_of_the_k_sum's_error_in_the_conductance_percent": 0.6}, "LAK": {"specific_resistance_fOhm_m2": 0.65, "conductance_per_fOhm_m2": 0.622, "perfect_crystal's_ballistic_conductance_per_fOhm_m2": 1.04, "percent_of_channels_reflected": 40.4, "program's_estimate_of_the_k_sum's_error_in_the_conductance_percent": 0.6}}, "clean_boundary's_specific_resistance_fOhm_m2": {"r²SCAN": 0.739, "PBEsol": 0.71, "LAK": 0.79}, "added_resistance_fOhm_m2": {"r²SCAN": -0.113, "PBEsol": -0.105, "LAK": -0.141}, "added_as_percent_of_the_clean": {"r²SCAN": -15, "PBEsol": -15, "LAK": -18}, "agreement": "All 3 methods with a value have it lower the resistance, by 15% to 18%.", "in_r²SCAN": {"guest's_neighbours_within_1.25_times_its_shortest_bonds_A": {"Ni": [1.67, 1.69, 1.84], "Al": [1.98]}, "widening_over_the_clean_boundary_A": 0.11, "grains'_slide_from_the_start_A": 0.08, "largest_change_in_a_distance_under_3.5_A_from_the_start_A": 0.12, "guest's_Bader_charge_e": "left out, as the program doubted its basins"}, "notes_on_the_results": {"doubts": ["In r²SCAN and PBEsol and LAK this cell or the clean one lacks the second, refined self-consistent run, so their difference is less sure."]}}], "the_boundary": {"about": "In r²SCAN, for the clean boundary in the periodic bicrystal. A bond joins unlike atoms within 3.1 Å. An atom is disturbed if its neighbours lie, as a root mean square, over a tenth of the shortest bond from their places in either grain.", "lattice_constants_A": [2.864, 2.864, 2.864], "energy_J_m2": 1.101, "excess_volume_A3_per_A2": 0.23, "repeat's_area_A2": 30.7, "the_boundary's_plane_is": "no mirror or glide plane", "disturbed_atoms_per_nm2": 52.1, "net_bonds_missing_per_nm2": 16.3, "shortest_distances_A": {"bicrystal": {"Al–Al": 2.64, "Al–Ni": 2.34, "Ni–Ni": 2.56}, "bulk": {"Al–Al": 2.86, "Al–Ni": 2.48, "Ni–Ni": 2.86}}}, "structure_at_3.26_guests_per_nm2": {"guest's_place_among_the_atoms_between_counted_from_0": 24, "repeat_in_the_plane_A": [[4.9602, 0.0, 0.0], [1.6534, 6.1864, 0.0]], "lower_crystal": {"fills_the_heights_below_A": 3.179, "vectors_A": [[-4.9602, 0.0, 0.0], [-1.6534, -6.1864, 0.0], [1.6534, 2.2094, 0.7654]], "atoms_A": [["Ni", 4.881, 4.336, 6.623], ["Al", 5.708, 4.778, 8.919]]}, "atoms_between_A": [["Al", 2.4, 1.687, 3.561], ["Ni", 4.881, 1.687, 3.564], ["Al", 4.057, 3.896, 4.328], ["Ni", 1.58, 3.892, 4.333], ["Al", 5.702, 6.106, 5.087], ["Ni", 3.22, 6.105, 5.086], ["Al", 0.744, 2.132, 5.864], ["Ni", 3.226, 2.138, 5.856], ["Ni", 4.88, 4.342, 6.626], ["Al", 2.404, 4.346, 6.634], ["Al", 2.381, 0.364, 7.372], ["Ni", 4.849, 0.363, 7.371], ["Ni", 1.577, 2.598, 8.161], ["Al", 4.049, 2.571, 8.168], ["Al", 5.734, 4.793, 8.94], ["Ni", 3.269, 4.774, 8.947], ["Al", 0.696, 0.799, 9.61], ["Ni", 3.135, 0.747, 9.667], ["Al", 2.439, 3.061, 10.463], ["Ni", 4.935, 3.067, 10.473], ["Ni", 1.667, 5.237, 11.285], ["Al", 4.109, 5.184, 11.383], ["Al", 4.002, 1.276, 11.79], ["Ni", 1.523, 1.261, 11.804], ["H", 0.496, 0.217, 12.618], ["Al", 5.747, 3.4, 12.799], ["Ni", 3.288, 3.325, 12.853], ["Ni", 4.976, 1.126, 13.96], ["Al", 2.509, 1.117, 13.97], ["Al", 2.45, 4.976, 14.51], ["Ni", 4.921, 4.973, 14.583], ["Ni", 3.435, 2.846, 15.424], ["Al", 0.907, 2.828, 15.461], ["Ni", 1.626, 0.551, 16.109], ["Al", 4.125, 0.565, 16.149], ["Ni", 1.695, 4.577, 16.913], ["Al", 4.167, 4.586, 16.928], ["Al", 2.519, 2.354, 17.67], ["Ni", 4.989, 2.355, 17.687], ["Ni", 3.332, 0.149, 18.449], ["Al", 0.855, 0.149, 18.448], ["Ni", 3.337, 4.128, 19.223], ["Al", 5.819, 4.129, 19.211], ["Ni", 1.68, 1.922, 19.963], ["Al", 4.163, 1.915, 19.981], ["Al", 4.17, 5.894, 20.743], ["Ni", 1.693, 5.89, 20.755], ["Al", 2.518, 3.677, 21.509], ["Ni", 4.999, 3.68, 21.512], ["Al", 0.869, 1.472, 22.273], ["Ni", 3.353, 1.469, 22.279], ["Al", 5.825, 5.447, 23.042], ["Ni", 3.345, 5.447, 23.034]], "upper_crystal": {"fills_the_heights_above_A": 23.424, "vectors_A": [[4.9602, 0.0, 0.0], [1.6534, 6.1864, 0.0], [-1.6534, -2.2094, 0.7654]], "atoms_A": [["Ni", 5.0, 2.354, 17.683], ["Al", 4.173, 1.912, 19.979]]}}, "run_times": ["r²SCAN relaxation between two leads, in our DFT code (88 atoms): 15 s on one H200.", "r²SCAN relaxation of a bicrystal and its third vector, in our DFT code, 2 runs (204 to 205 atoms): 87 to 433 s each on 32 vCPUs (AMD EPYC, AMD EPYC 9755).", "r²SCAN relaxation between two leads, in our DFT code, 2 runs (89 to 265 atoms): 190 to 494 s each on 32 vCPUs (AMD EPYC, AMD EPYC 9755).", "r²SCAN transmission in our DFT code (397 atoms): 585 s on one H100.", "PBEsol transmission in our DFT code (397 atoms): 326 s on one H100.", "LAK transmission in our DFT code (397 atoms): 580 s on one H100.", "r²SCAN transmission in our DFT code, 2 runs (132 to 133 atoms): 839 to 2,010 s each on 32 vCPUs (AMD EPYC, Intel Xeon).", "PBEsol transmission in our DFT code, 2 runs (132 to 133 atoms): 1,443 to 2,227 s each on 32 vCPUs (AMD EPYC 9755, Intel Xeon).", "LAK transmission in our DFT code, 2 runs (132 to 133 atoms): 3,815 to 4,202 s each on 32 vCPUs (AMD EPYC 9755).", "r²SCAN relaxation of a bicrystal and its third vector, in our DFT code, 2 runs (68 to 69 atoms): 107 to 232 s each on 16 vCPUs (Intel Xeon)."]}